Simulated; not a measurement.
{"formula": "Sr2MgPd4As3", "space_group": "P-4m2", "property": "electric field gradients and quadrupole couplings", "method": {"name": "r²SCAN", "program": "dft", "known_error": "In our tests on 74 crystals, 83 quadrupole couplings of various elements lay typically 10% from the measured ones, and within 25% four times in five, though small ones can be far off."}, "notes": ["The gradients are for atoms at rest. Vzz is the tensor's principal value of largest size. A coupling is the size of eQVzz/h, for the isotope's tabulated quadrupole moment Q (Stone, IAEA, INDC(NDS)-0833, 2021). A site's number counts its element's sites in the structure's order."], "caution": "Some of these results are doubtful; see the notes after them.", "structure": {"cell": {"a": 4.333, "c": 10.664}, "sites": [["Sr", "2g", 0, 0.5, 0.2617], ["Mg", "1a", 0, 0, 0], ["Pd", "1c", 0.5, 0.5, 0.5], ["Pd", "1d", 0, 0, 0.5], ["Pd", "2g", 0, 0.5, 0.863], ["As", "1b", 0.5, 0.5, 0], ["As", "2g", 0, 0.5, 0.6297]], "relaxed_in": "r²SCAN", "starting_structure": "a calculated one from the Alexandria database"}, "values": {"sites": {"Sr": {"Vzz_1e21_V_per_m2": 2.03, "asymmetry": 0.4, "isotope": "87Sr", "quadrupole_coupling_size_MHz": 15.0, "highest_NQR_line_MHz": 2.47}, "Mg": {"Vzz_1e21_V_per_m2": 0.44, "asymmetry": 0.0, "isotope": "25Mg", "quadrupole_coupling_size_MHz": 2.1, "highest_NQR_line_MHz": 0.631}, "Pd1": {"Vzz_1e21_V_per_m2": null}, "Pd2": {"Vzz_1e21_V_per_m2": null}, "Pd3": {"Vzz_1e21_V_per_m2": null}, "As1": {"Vzz_1e21_V_per_m2": -0.65, "asymmetry": 0.0, "Vzz_axis": "along c", "isotope": "75As", "quadrupole_coupling_size_MHz": 4.92, "highest_NQR_line_MHz": 2.46}, "As2": {"Vzz_1e21_V_per_m2": 1.57, "asymmetry": 0.82, "Vzz_axis": "along c (towards a neighbouring Pd)", "isotope": "75As", "quadrupole_coupling_size_MHz": 11.8, "highest_NQR_line_MHz": 6.52}}}, "ground_state": {"method": "r²SCAN", "program": "dft", "energy_above_hull_meV_per_atom": 72, "magnetic_order": "none"}, "notes_on_the_results": {"notes": ["In 10²¹ V/m², Vzz comes out as +3.04 (asymmetry 0.00) at Pd1, +2.99 (asymmetry 0.00) at Pd2 and +14.0 (asymmetry 0.05) at Pd3. That isn't given as a value, since it's what is left of large parts that cancel, on which our codes have disagreed.", "At As1, a coarser mesh of k-points changes the gradient by 5%.", "By Löwdin's projections, As1's p orbital along the axis of Vzz holds 1.28 electrons, and the two across it 1.36 each on average; As2's p orbital along the axis of Vzz holds 1.21 electrons, and the two across it 1.25 each on average. These counts move charge from anions to cations, so they compare only between sites with like neighbours, and to about 0.03 electron. In our tests an imbalance of under 0.2 electron followed the gradient poorly.", "At Sr and Mg, a coarser mesh of k-points may change the gradient by up to a quarter, or by 0.04 × 10²¹ V/m² where it is small.", "Where the asymmetry is near 1, Vzz's sign and axis say little."]}, "run_times": {"this_property": ["r²SCAN single point with electric field gradients, 2 runs (10 atoms): 17 s (968 k-points) and 44 s (1,960 k-points) on 16 vCPUs (AMD EPYC).", "r²SCAN single point (10 atoms, 432 k-points): 41 s on 4 vCPUs (AMD EPYC).", "Together these used 19 vCPU-minutes."]}}